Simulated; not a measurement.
{"formula": "FeNiP", "space_group": "P4/nmm", "property": "magnetic moments under pressure", "method": {"name": "r²SCAN, from cells of slightly less and more volume with the shape and atoms relaxed, at 0 K", "program": "dft", "known_error": "In our tests of r²SCAN on three strongly magnetic metals, the net moment's fall with pressure was within 12% of the measured one in two of them, but three times too small in YFe₂, and in 29 crystals whose d ln m/d ln V was 1 or more, another meta-GGA found no magnetic order in half, and typically differed by a factor of two in the rest."}, "notes": ["The remaining notes are on the crystal's structure and ground state.", "r²SCAN puts the magnetic metals Cr, Fe and Co too low in energy beside many of their compounds, so one that has been made can seem unstable, most of all where that element is among its competing phases.", "In square sheets of Fe in tetrahedra, r²SCAN gives moments that are too large, and often a gap. Real crystals with such sheets are mostly metals, with smaller moments or, as in FeSe and LiFeAs, no magnetic order.", "r²SCAN can give a metal moments that are too large, or that the real one lacks, and can choose the wrong order."], "caution": "Some of these results are doubtful; see the notes after them.", "values": {"log_moment_slope_with_log_volume": 3.16, "hydrostatic_bulk_modulus_GPa": 159}, "structure": {"origin_choice": 2, "cell": {"a": 3.437, "c": 5.771}, "sites": [["Fe", "2a", 0.75, 0.25, 0], ["Ni", "2c", 0.25, 0.25, 0.3655], ["P", "2c", 0.25, 0.25, 0.7379]], "relaxed_in": "r²SCAN", "starting_structure": "a calculated one from the Alexandria database"}, "ground_state": {"method": "r²SCAN", "program": "dft", "energy_above_hull_meV_per_atom": 101, "magnetic_order": "ferrimagnetic"}, "notes_on_the_results": {"notes": ["With 2% less and more volume (steps of 0.02 in ln V), and the shape and atoms relaxed, in the same magnetic order, the pressure changes by +3.18 and −3.18 GPa, which is a bulk modulus of 159 GPa. Each 1% of volume changes a by 0.34% and c by 0.32%.", "The integral of the spin density's size, which is 0.85 μB per atom, changes by −7.58% when squeezed and by +5.05% when stretched, so d ln m/d ln V is 3.16. The net moment changes by −0.082 and +0.049 μB per formula unit.", "Its elastic constants didn't settle whether the structure is mechanically stable, and these results are for it with its symmetry kept.", "The remaining notes are on the crystal's structure and ground state.", "The crystal lies 101 meV per atom above another structure of this formula, one built by analogy with a form of FeCoP, in space group Pnma.", "Another structure of this formula, one from the Materials Project in space group P-62m, lies 89 meV per atom below the crystal."]}, "run_times": {"this_property": ["r²SCAN relaxation in a fixed cell, 5 runs (6 atoms, 1,176 k-points, spin-polarised): from 15 s to 16 s (both of those: 3 steps) on 16 vCPUs (Intel Xeon), summing to 76 s."]}}